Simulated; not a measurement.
{"formula": "BiSn4Te5", "space_group": "I4/m", "property": "orbital make-up of the electronic states", "method": {"name": "r²SCAN+rVV10, with Löwdin's projections of the states", "program": "our DFT code", "known_error": "In our tests on 61 crystals, our DFT code and VASP agreed within 0.05 eV on a centre and 1 point on a share nine times in ten, but another choice of orbitals often changes a share by 10 to 60% of itself, and typically moves a centre by 0.1 eV, or by 0.3 for an early metal's d and 0.7 for a metal's p."}, "notes": ["Our DFT code projects the states on free atoms' orbitals, made orthogonal by Löwdin's method, and our own script averages over energy, so counts and shares are approximate.", "A shell's centre is the mean energy of the middle 80% of its filled states, over all its element's atoms, and its marks are the means around their 10% and 90% points. Its count includes its share of the bonds, so a formally empty shell has one too.", "Energies are from the Fermi level, and states are counted down to −17 eV. A shell may have gaps between its marks, so its centre is a mean and needn't be a level. Weight in a distant band can pull a mark far out, and the centre too.", "Densities of states are of both spins, and are converged to about 5%, except beside narrow peaks and in dips. Those at the Fermi level are averaged over about 0.1 eV, so beside a steep edge they take in its tail.", "The rest of the states lies in shells that aren't named, such as most elements' outer s, or in no orbital, as between the atoms.", "These states are calculated without spin–orbit coupling, which would split Bi 6p, Sn 5p and Te 5p."], "structure": {"cell": {"a": 10.018, "c": 6.37}, "sites": [["Bi", "2a", 0, 0, 0], ["Sn", "8h", 0.1997, 0.3996, 0], ["Te", "2b", 0, 0, 0.5], ["Te", "8h", 0.0999, 0.6985, 0]], "relaxed_in": "r²SCAN+rVV10", "starting_structure": "a calculated one from the Alexandria database"}, "values": {"filled_shells": {"Bi 6s": {"electrons_per_atom": 2.0, "centre_eV": -11.55, "lower_mark_eV": -13.5, "upper_mark_eV": -6.3}, "Bi 6p": {"electrons_per_atom": 2.8, "centre_eV": -3.73, "lower_mark_eV": null, "upper_mark_eV": -0.5}, "Sn 5s": {"electrons_per_atom": 1.9, "centre_eV": -6.94, "lower_mark_eV": -9.9, "upper_mark_eV": -1.8}, "Sn 5p": {"electrons_per_atom": 2.0, "centre_eV": null, "lower_mark_eV": null, "upper_mark_eV": -1.5}, "Te 5s": {"electrons_per_atom": 1.8, "centre_eV": -12.04, "lower_mark_eV": -13.1, "upper_mark_eV": -7.9}, "Te 5p": {"electrons_per_atom": 4.3, "centre_eV": -3.61, "lower_mark_eV": -6.9, "upper_mark_eV": -1.7}}, "states_at_the_fermi_level_per_eV_per_atom": 0.47, "mean_states_per_eV_per_atom_in_ranges_from_the_fermi_level": {"−1.5 to 0 eV": 0.25, "−0.3 to 0 eV": 0.27, "0 to 0.3 eV": 0.67, "0 to 1.5 eV": 0.61}, "shares_at_the_fermi_level_percent": {"Sn 5p": 47, "Bi 6p": 31, "Te 5p": 9, "Te 5s": 8, "Sn 5s": 1, "the rest": 3}, "states_at_the_fermi_level_per_eV_per_atom_of_its_element": {"Bi 6s": 0.006, "Bi 6p": 1.48, "Sn 5s": 0.014, "Sn 5p": 0.56, "Te 5s": 0.073, "Te 5p": 0.085}}, "ground_state": {"method": "r²SCAN+rVV10", "program": "our DFT code", "energy_above_hull_meV_per_atom": 52, "magnetic_order": "none"}, "notes_on_the_results": {"notes": ["Part of Sn 5p lies far down, among the s bands, which pull its lower mark down to −11.1 eV, and can pull its centre too, which comes out at −4.36 eV, so neither is given as a value.", "Part of Bi 6p lies far down, among the s bands, which pull its lower mark down to −8.9 eV, so that isn't given as a value.", "Within 1.5 eV of the Fermi level the density of states, per eV and atom and averaged over about 0.1 eV, is highest (0.71) at +0.25 eV. Within 1.5 eV of the Fermi level it is lowest (0.009) at −0.60 eV.", "The remaining notes are on the crystal's structure and ground state.", "Spin–orbit coupling takes the ground state's density of states at the Fermi level from 0.47 to 0.27 per eV per atom."]}, "run_times": {"this_property": ["Our DFT code, r²SCAN+rVV10 single point with density of states (10 atoms, 7×7×7 k-mesh, 12×12×12 k-mesh for the density of states): 69 s on 16 vCPUs (Intel Xeon)."]}}